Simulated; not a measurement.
{"formula": "Na3YBr6", "space_group": "P2_1/c", "property": "surface energy and band edges", "of": {"face": "(0 1 0)", "termination": "half a plane of Br, with half a plane of Br at 1.02 Å, Na at 1.64 Å, Br at 1.95 Å, NaY at 2.39 Å, Br at 2.83 Å, Na at 3.13 Å, 2 Br at 3.79 Å, 2 Br at 4.81 Å and Na at 5.47 Å beneath it as cut"}, "method": {"name": "r²SCAN+rVV10 on a slab, with HSE06 for the band edges that are marked so", "program": "dft", "known_error": "In our tests on ten faces, ionisation energies were on average 0.4 eV off in HSE06 and 0.8 in r²SCAN, and up to 1.1 and 1.7 too low (MgO), and seven faces' affinities 0.3 and 0.4 eV off on average, and up to 0.9 and 1.2; the surface energy is untested."}, "notes": ["The band edges are the crystal's own, and leave out the face's states in the gap.", "The cut isn't flat, but goes round some atoms.", "The cut breaks 13.4 Na–Br (2.85 to 3.27 Å) bonds per nm², for the two new faces together.", "The slab is bare and stoichiometric. A learned potential (PET-OMat) chose its cut and starting positions, from which r²SCAN+rVV10 relaxed it, with its middle held. A reconstruction may have been missed.", "The remaining notes are on the crystal's structure and ground state.", "The gap of a halide in r²SCAN+rVV10 is typically 25 to 35% too narrow, by our tests."], "structure": {"cell": {"a": 7.046, "b": 7.655, "c": 12.649, "beta": 122.91}, "sites": [["Na", "2a", 0, 0, 0], ["Na", "4e", 0.204, 0.0972, 0.7435], ["Y", "2d", 0.5, 0, 0.5], ["Br", "4e", 0.1058, 0.1786, 0.4288], ["Br", "4e", 0.2575, 0.688, 0.423], ["Br", "4e", 0.4077, 0.0574, 0.2574]], "relaxed_in": "r²SCAN+rVV10", "starting_structure": "a calculated one from the Materials Project", "slab": {"atoms": 60, "thickness_A": 23.0, "surface_cell": {"a": 7.05, "b": 10.62, "gamma": 90.9}}}, "values": {"surface_energy_J_per_m2": 0.27, "ionisation_energy_eV": 7.38, "electron_affinity_eV": 2.6, "ionisation_energy_hse06_eV": 7.84, "electron_affinity_hse06_eV": 2.3, "gap_at_face_eV": 4.58, "filled_surface_states_above_valence_top_eV": 0.2, "tensile_surface_stress_averaged_over_directions_N_per_m": 0.1, "outer_atoms_move_out_from_slab_middle_A": {"Br": -0.16}}, "ground_state": {"method": "r²SCAN+rVV10", "program": "dft", "energy_above_hull_meV_per_atom": 7, "magnetic_order": "none"}, "run_times": {"this_property": ["The learned potential PET-OMat, first guess at the structure, which DFT may not use (20 atoms): 11 s on 4 vCPUs (AMD EPYC).", "The learned potential PET-OMat, screening and relaxations of candidate slabs, 3 runs (at most 128 atoms): from 84 s (1 face) to 7.8 min (15 faces) on 16 vCPUs, summing to 11 min.", "r²SCAN+rVV10 relaxation in a fixed cell, 7 runs (cell with vacuum): from 20 s (20 atoms, 9 k-points, 8 steps) to 64 s (60 atoms, 6 k-points, 7 steps) on 16 vCPUs (AMD EPYC), summing to 4.5 min.", "r²SCAN+rVV10 single point, 4 runs (20 atoms): from 14 s (3×3×3 k-mesh) to 27 s (9 k-points, cell with vacuum) on 4 vCPUs (AMD EPYC), summing to 70 s.", "r²SCAN+rVV10 single point, 9 runs (cell with vacuum): from 13 s (40 atoms, 4 k-points) to 25 s (60 atoms, 6 k-points) on 16 vCPUs (AMD EPYC), summing to 2.9 min.", "r²SCAN+rVV10 single point with band energies, 3 runs (60 atoms, 6 k-points, cell with vacuum): from 58 s (bands at 14 k-points) to 73 s (bands at 17 k-points) on 16 vCPUs (AMD EPYC), summing to 3.2 min.", "r²SCAN+rVV10 single point with band energies, 2 runs (20 atoms, bands at 1 k-point): 12 s (12 k-points) and 13 s (18 k-points) on 4 vCPUs (AMD EPYC).", "HSE06 single point with band energies (20 atoms, 12 k-points, bands at 3 k-points): 18 s on 16 vCPUs (AMD EPYC).", "HSE06 single point, 3 runs (40 atoms, 4 k-points, cell with vacuum): 61 to 69 s each on 16 vCPUs (AMD EPYC), summing to 3.2 min.", "Together these used 6.8 vCPU-hours.", "These runs were for 4 cuts of its faces together."]}}